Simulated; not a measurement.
{"formula": "(H3O)C2O2Cl3·5H2O", "space_group": "P-1", "property": "refractive index and optical absorption", "method": {"name": "r²SCAN+rVV10 by independent particles, moved to HSE06's gap, without excitons, local fields, phonons or spin–orbit coupling", "program": "dft", "known_error": "In our tests on three crystals of molecules or rare-gas atoms the refractive index was 6 to 9% too high, partly because their relaxed cells are denser than the measured ones."}, "notes": ["The onsets rest on HSE06's gap, which is too narrow in such crystals, and leave out excitons, which lower a real edge and so take back much of that error, or reverse it. In our two tests, that gap lay 0.3 and 0.4 eV above the measured edge of absorption.", "Coordinates of k are in the reciprocal axes of the conventional cell.", "The remaining notes are on the crystal's structure and ground state.", "In a crystal of molecules, the gap in r²SCAN+rVV10 was typically 35 to 45% narrower than by G₀W₀ in our tests."], "structure": {"cell": {"a": 8.529, "b": 8.616, "c": 8.68, "alpha": 87.79, "beta": 60.49, "gamma": 73.32}, "sites": [["C", "2i", 0.0232, 0.033, 0.2303], ["C", "2i", 0.0538, 0.8447, 0.2056], ["H", "2i", 0.0327, 0.5574, 0.7455], ["H", "2i", 0.1591, 0.6716, 0.6829], ["H", "2i", 0.2151, 0.2576, 0.1424], ["H", "2i", 0.2846, 0.3869, 0.0124], ["H", "2i", 0.2696, 0.4749, 0.4589], ["H", "2i", 0.299, 0.4116, 0.2702], ["H", "2i", 0.3137, 0.4436, 0.7448], ["H", "2i", 0.3491, 0.8871, 0.6578], ["H", "2i", 0.365, 0.9686, 0.2076], ["H", "2i", 0.457, 0.2452, 0.3631], ["H", "2i", 0.4921, 0.4547, 0.7471], ["H", "2i", 0.4967, 0.1813, 0.7599], ["H", "2i", 0.503, 0.9589, 0.6843], ["O", "2i", 0.1421, 0.8747, 0.7115], ["O", "2i", 0.1653, 0.0719, 0.1958], ["O", "2i", 0.1651, 0.5561, 0.6713], ["O", "2i", 0.2163, 0.3713, 0.1395], ["O", "2i", 0.364, 0.4173, 0.3371], ["O", "2i", 0.405, 0.3892, 0.7833], ["O", "2i", 0.4862, 0.8689, 0.6145], ["O", "2i", 0.4783, 0.9341, 0.2193], ["Cl", "2i", 0.0033, 0.7786, 0.4185], ["Cl", "2i", 0.1019, 0.1948, 0.8557], ["Cl", "2i", 0.2907, 0.7384, 0.0432]], "relaxed_in": "r²SCAN+rVV10", "starting_structure": "a calculated one from the Materials Project"}, "values": {"refractive_index_at_long_wavelengths": 1.56, "electronic_permittivity": 2.43, "refractive_index_at_589_nm": 1.57, "refractive_index_at_589_nm_by_polarisation": {"at 14° from b": 1.54, "at 21° from c": 1.56, "at 14° from a": 1.62}, "birefringence_at_long_wavelengths": 0.075, "birefringence_at_589_nm": 0.08, "abbe_number": 60, "onset_of_direct_absorption_at_1_per_μm_eV": 6.35, "onset_above_band_gap_eV": 0.04, "onset_of_direct_absorption_at_10_per_μm_eV": 6.87, "direct_absorption_at_589_nm_per_μm": 0, "efficiency_of_an_ideal_solar_cell_0.5_μm_thick_by_direct_absorption_percent": 0.0}, "ground_state": {"method": "r²SCAN+rVV10", "program": "dft", "energy_above_hull_meV_per_atom": 97, "magnetic_order": "none"}, "notes_on_the_results": {"notes": ["Every transition is moved up by 1.39 eV, which makes the least direct gap 6.32 eV, as in HSE06. That is also its band gap, to within 0.02 eV.", "The transition across r²SCAN+rVV10's least direct gap, at the zone-boundary point k = (0.5, 0, 0.5), is forbidden or nearly so: its Kane energy 2|p|²/m is under 0.01 eV. The first transition at that point whose mean Kane energy is 1 eV or more lies 1.82 eV higher.", "Some polarisation reaches 1 per μm at 6.33 eV, and at 6.66 eV all of them do, a spread of 0.33 eV. The first polarisation lies at 40° from b and the last at 22° from a, 77° apart. In between, the strongest absorption falls back to 0.29 per μm, at 6.48 eV.", "Up to 13 eV, the mean ε₂, smoothed by 0.1 eV, has 5 peaks, of which the lowest in energy and the most prominent are 1.2 at 7.4 eV, 1.3 at 8.8 eV, 2.0 at 9.7 eV and 3.7 at 12.5 eV."]}, "run_times": {"this_property": ["HSE06 single point with band energies (52 atoms, 12 k-points, bands at 6 k-points): 16 s on 16 vCPUs (AMD EPYC).", "r²SCAN+rVV10 single point with independent-particle optics (52 atoms, 36 k-points, 217 bands, k·p interpolation between the k-points): 57 s on 16 vCPUs (Intel Xeon).", "r²SCAN+rVV10 single point with independent-particle optics (52 atoms, 36 k-points, 1 k-point for the optics, 85 empty bands): 20 s on 16 vCPUs (AMD EPYC).", "Together these used 25 vCPU-minutes."]}}